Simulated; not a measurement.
{"formula": "CuCd3Cl8", "space_group": "C2/m", "property": "relaxed structure and formation energy", "method": {"name": "r²SCAN+rVV10", "program": "dft", "known_error": "On layered crystals in our tests, it missed measured formation enthalpies by 0.08 eV per atom and volumes by 1.9% on average. Its competing phases and elements may have used any of our builds. Put on one zero, their energies agreed within 0.13 meV per atom in nine of ten, but about one magnetic run in fifty ended in another state."}, "notes": ["The hull is built from a list of measured and predicted phases of these elements, in the same method. Most of those were relaxed by a learned potential and then loosely by DFT, which in a few left the potential's cell as it was.", "In our tests the cohesive energies of 22 transition metals missed by 0.4 eV per atom on average, and a compound carries its elements' errors in proportion.", "A label such as Cd1 counts that element's sites, in the structure's order.", "The formation energy is relative to fcc Cu, hcp Cd and Cl₂ molecules.", "Our list of phases has no other structure of this formula, so none was compared.", "Its gap is called direct or indirect in the zone of the magnetic cell, which is twice as large as the crystal's primitive cell and folds its bands.", "Without a U, the gap in r²SCAN+rVV10 of a compound with moments on an open d shell can be several times too narrow.", "r²SCAN+rVV10 can choose the wrong magnetic order, or give one to a crystal that really has none."], "structure": {"cell": {"a": 12.898, "b": 7.594, "c": 7.318, "beta": 127.57}, "sites": [["Cu", "2a", 0, 0, 0], ["Cd", "2b", 0, 0.5, 0], ["Cd", "4e", 0.25, 0.25, 0], ["Cl", "4i", 0.2235, 0, 0.2318], ["Cl", "4i", 0.2446, 0, 0.7504], ["Cl", "8j", -0.0027, 0.2444, 0.7551]], "relaxed_in": "r²SCAN+rVV10", "before_relaxation": {"source": "a calculated one from the Alexandria database", "space_group": "C2/m", "cell": {"a": 13.122, "b": 7.763, "c": 8.084, "beta": 126.9}, "sites": [["Cu", "2a", 0, 0, 0], ["Cd", "2b", 0, 0.5, 0], ["Cd", "4e", 0.25, 0.25, 0], ["Cl", "4i", 0.2194, 0, 0.2083], ["Cl", "4i", 0.247, 0, 0.7738], ["Cl", "8j", 0.0012, 0.245, 0.7802]]}}, "values": {"formation_energy_eV_per_atom": -1.243, "energy_above_hull_meV_per_atom": 30, "cohesive_energy_eV_per_atom": 2.79, "band_gap_eV": 0.53, "gap_is_direct": true, "least_direct_gap_eV": 0.53, "density_g_per_cm3": 4.0, "volume_Å3_per_atom": 23.67, "magnetic_order": "antiferromagnetic", "kind_of_order_is_decided_in_this_method": true, "net_moment_μB_per_formula_unit": 0.0, "dimensions_of_bonding": 2, "is_polar": false, "nearest_neighbours_Å": {"Cu–Cl": 2.29, "Cd–Cl": 2.59}, "neighbours": {"Cu": "6 Cl (2 at 2.29 and 4 at 2.57 Å, the nearest two 180° apart) [CuCl₆ octahedron, uneven bonds]", "Cd1": "6 Cl (2 at 2.62 and 4 at 2.63 Å) [CdCl₆ octahedron, angles 85 to 95°]", "Cd2": "6 Cl (2 at 2.59, 2 at 2.61 and 2 at 2.70 Å) [CdCl₆ octahedron, angles 81 to 99°]", "Cl1": "1 Cu at 2.29 Å and 2 Cd at 2.70 Å", "Cl2": "3 Cd (2 at 2.61 and 1 at 2.62 Å)", "Cl3": "1 Cu at 2.57 Å and 2 Cd at 2.59 and 2.63 Å"}, "shortest_distances_of_other_pairs_Å": {"Cu–Cd": 3.74, "Cd–Cd": 3.74}, "lowest_mixture_of_other_formulas": [{"formula": "CdCl2", "space_group": "R-3m", "share_of_atoms": 0.75, "formation_energy_eV_per_atom": -1.429, "structure_is_from": "the Materials Project"}, {"formula": "CuCl2", "space_group": "C2/m", "share_of_atoms": 0.25, "formation_energy_eV_per_atom": -0.804, "structure_is_from": "the Materials Project"}], "energy_above_that_mixture_meV_per_atom": 30}, "notes_on_the_results": {"notes": ["DFT reaches this structure both by itself and after a learned potential has taken the relaxation's first steps. No distortion of lower symmetry was looked for, except any that an order of spins or orbitals brings, so the crystal may be unstable against one.", "Through its 6 Cl, Cu shares edges with 6 Cd. Through its 6 Cl, each Cd shares edges with 2 Cu and 4 Cd.", "The strongest bonds, judged by their lengths, form layers, and the shortest contact between those is Cl–Cl at 3.58 Å."]}, "run_times": {"relaxation_and_ground_state": ["The learned potential PET-MAD, first guess at the structure, which DFT may not use (12 atoms): 14 s on 4 vCPUs (AMD EPYC).", "r²SCAN+rVV10 single point, 6 runs (12 atoms): from 10 s (48 k-points, light settings) to 23 s (48 k-points, spin-polarised, light settings) on 4 vCPUs (Intel Xeon), summing to 98 s.", "r²SCAN+rVV10 single point, 12 runs (spin-polarised): from 4 s (12 atoms, 72 k-points, light settings) to 24 s (12 atoms, 192 k-points) on 16 vCPUs, summing to 2.6 min.", "r²SCAN+rVV10 relaxation, 6 runs (spin-polarised): from 9 s (12 atoms, 36 k-points, 2 steps) to 48 s (12 atoms, 4×4×4 k-mesh, 8 steps) on 16 vCPUs (Intel Xeon), summing to 2.5 min.", "r²SCAN+rVV10 single point with band energies, 2 runs (24 atoms, 72 k-points, spin-polarised): 35 s (bands at 10 k-points) and 93 s (bands at 97 k-points) on 16 vCPUs (Intel Xeon).", "Together these used 2.1 vCPU-hours."]}}